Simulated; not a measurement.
{"formula": "AuBr2", "space_group": "P-1", "property": "Mössbauer parameters", "of": {"nucleus": "197Au"}, "method": {"name": "r²SCAN+rVV10", "program": "dft", "known_error": "Those of linear gold(I) were 11 to 38% too small, and those of square-planar gold(III) up to 1.9 mm/s off, most of all where the measured one is near zero."}, "notes": ["Spin–orbit coupling is left out, which can move the gradients at and beside Au. In our tests it moved some heavy elements' by next to nothing, and Bi's in Bi₂Se₃ by over half."], "caution": "The crystal's structure or ground state is in some doubt; see the notes after the results.", "structure": {"cell": {"a": 6.916, "b": 7.201, "c": 7.234, "alpha": 70.55, "beta": 92.26, "gamma": 92.49}, "sites": [["Au", "2i", 0.0034, 0.2314, 0.4814], ["Au", "2i", 0.2574, 0.8848, 0.942], ["Br", "2i", 0.1894, 0.5751, 0.2113], ["Br", "2i", 0.2249, 0.0741, 0.1641], ["Br", "2i", 0.2968, 0.6917, 0.7182], ["Br", "2i", 0.3151, 0.2003, 0.6571]], "relaxed_in": "r²SCAN+rVV10", "starting_structure": "a guess, made by putting other elements into another crystal's structure, and relaxing or resizing it with learned potentials"}, "values": {"sites": {"Au1": {"isomer_shift_mm_per_s": null, "quadrupole_splitting_mm_per_s": -2.78, "Vzz_1e21_V_per_m2": -25.9, "asymmetry": 0.28, "Vzz_axis": "towards a neighbouring Br"}, "Au2": {"isomer_shift_mm_per_s": null, "quadrupole_splitting_mm_per_s": -0.6, "Vzz_1e21_V_per_m2": -5.19, "asymmetry": 0.71, "Vzz_axis": "towards a neighbouring Br"}}}, "ground_state": {"method": "r²SCAN+rVV10", "program": "dft", "energy_above_hull_meV_per_atom": 2, "magnetic_order": "none"}, "notes_on_the_results": {"notes": ["The parameters are for atoms at rest. Velocities are for the γ ray of 77.3 keV. The splitting has the sign of eQVzz, for the ground level's tabulated quadrupole moment Q of +547 mb (Stone, IAEA, INDC(NDS)-0833, 2021). A site's number counts its element's sites in the structure's order.", "At Au1 the isomer shift comes out as −0.95 mm/s.", "At Au2 the isomer shift comes out as +0.01 mm/s.", "By Löwdin's projections in the DFT code, Au1's d orbitals hold 9.66 electrons, and dxy + dx²−y² − (dxz + dyz)/2 − dz² is +0.21, with z along the axis of Vzz; Au2's d orbitals hold 9.43 electrons, and dxy + dx²−y² − (dxz + dyz)/2 − dz² is +0.22, with z along the axis of Vzz. These counts move charge from anions to cations, so they compare only between sites with like neighbours, and to about 0.03 electron. A positive imbalance makes Vzz more positive, but uneven p orbitals, which aren't counted, often outweigh it.", "The isomer shift is against a source in Pt, from the density at the nucleus by a straight line that is fitted to the measured shifts of 12 sites. It misses those by nearly a fifth of their range, so the shift isn't given as a value.", "The remaining notes are on the crystal's structure and ground state.", "Learned potentials relaxed some other structures of this formula and put them higher, and DFT didn't calculate them, so one may still be lower.", "In our tests on compounds of Rh, Ir, Pd, Pt or Au with oxygen or a halogen, so narrow a gap in r²SCAN+rVV10 was typically 45 to 65% narrower than HSE06's, which may itself be too wide."]}, "run_times": {"this_property": ["r²SCAN+rVV10 single point with electric field gradients (12 atoms, 120 k-points): 19 s on 4 vCPUs (AMD EPYC).", "r²SCAN+rVV10 single point (12 atoms, 120 k-points): 25 s on 16 vCPUs (Intel Xeon).", "Together these used 7.9 vCPU-minutes."]}}